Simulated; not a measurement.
{"reaction": "[Ir(H₂O)₆]³⁺ + C₃H₃N₂⁻ ⇌ [Ir(C₃H₄N₂)(OH)(H₂O)₄]²⁺ + H₂O", "what": "Binding of C₃H₃N₂⁻, to give Ir(III) with 1 × pyrazole, at a net charge of +2", "ligand": {"name": "pyrazole", "as_a_neutral_molecule": "C₃H₄N₂", "SMILES_without_its_movable_protons,_and_with_its_donors_numbered": "c1cc[n-:1][n:2]1"}, "about": "An equilibrium in water at 25 °C and infinite dilution, of the sort that decides what wet etches, cleans and polishes dissolve and keep in solution. A complex here has one central atom, and is given in its lowest form found, with whatever number of bound waters that has. Ions and ligands are crossed to fill series, so many of these species would really precipitate, polymerise or react further, or form too slowly to be seen, and none of that is considered.", "series": ["Binding of C₃H₃N₂⁻, to give M(III) with 1 × pyrazole, at a net charge of +2", "Binding of L, with a charge of −1, to give Ir(III) with 1 × L, at a net charge of +2", "Binding of C₃H₃N₂⁻, to give Ir(III) with n × pyrazole, at a net charge of +3 − n"], "method": {"solvent": "There are two models of the water, both inside a continuum. The fuller one gives each solute 12 explicit outer waters, beyond any that are bound to its centre. The other has no outer waters. The continuum has no hydrogen bonds, and hydrates small or highly charged ions too weakly, so without outer waters a reaction that neutralises charge is often too favourable by many powers of ten.", "structures": "The learned potential OrbMol-v2, with a cheap continuum and corrections from DFT, searched the number of bound waters, the donors, the protons' places, the shape and the conformation. The lowest forms were then relaxed in B3LYP-D4 by PySCF, in C-PCM water with SMD's radii, with def2-SVP on H to F, def2-TZVP on heavier atoms (less the main groups' f functions), and diffuse functions on N, chalcogens and halogens. They were ranked by their free energy in ωB97M-V, the main method, less 8 kJ/mol for each bound water, which is our estimate of its gain from outer waters. The lowest was given outer waters, as were any close second and any likely form with one or two more bound waters, which may last only among outer ones. The lowest of those was then taken, by that method and the potential's vibrations, or by DFT's own where those were in doubt. It's used in every method. The model with no outer waters uses the form from which that cluster was begun, which needn't be its own lowest. Except under its clusters, a species is described below as it is with no outer waters.", "outer_waters": "The learned potential searched about 250 arrangements of the outer waters on that form, and B3LYP-D4 relaxed the whole of the likeliest cluster in which the solute keeps its protons and ligands. Its vibrations are from one-sided differences of DFT's forces, less the potential's estimate of their anharmonic error. A solute X has the chemical potential of X(H₂O)₁₂, less that of (H₂O)₁₂ at a twelfth of the liquid's concentration. One minimum so stands for the liquid's many arrangements. Bound waters may come off as it relaxes, which leaves more than 12 outer ones, and those further ones are subtracted at water's own chemical potential. The solute's conformation isn't searched again among the waters, so it may keep an inner hydrogen bond that they would really open. A free ligand, or an ion with only water's ligands, usually has the mean of two or three independent searches. Any CCSD(T) value with outer waters is ωB97M-V's, plus what CCSD(T) changes in the reaction without them, in which each proton is for this counted as H₃O⁺ less H₂O. There is none if a species has another form among the waters.", "free_energies": "All methods share the terms for nuclear motion: a rigid rotor with B3LYP-D4's unscaled harmonic vibrations, from differences of its forces, with Grimme's free-rotor entropy for modes under about 100 cm⁻¹. Small imaginary wavenumbers, which waters' nearly free turns often give, count as real. The terms include the spin's multiplicity and the symmetry number, which for a complex and its clusters is that of its donors on the nearest ideal polyhedron, halved if it's chiral and its ligand isn't. A linear complex has the whole molecule's, if that is larger. Other forms, conformers and orbital degeneracy aren't counted. Solutes are at 1 mol/L, and water is the pure liquid.", "energies": "Final energies are single points by PySCF, in the def2-TZVPD basis with density fitting, in SMD's continuum of water at 25 °C, with SMD18's radii for Br and I and at least 2 Å for each metal. Elements past Kr have def2's scalar-relativistic core potentials, and there is no other relativity, no spin–orbit coupling and no counterpoise correction. The second continuum is C-PCM, with 1.2 times the van der Waals radii (1.32 Å for H, and at least 2.4 Å for metals) and no surface tensions. The values in a vacuum are on the same structures. There most ions with two or more negative charges don't bind their last electrons, which only the basis holds in. CCSD(T) is a composite estimate of its basis limit in a vacuum, with ωB97M-V's solvation energy added: Hartree–Fock in quadruple zeta, MP2's correlation extrapolated from triple and quadruple zeta (both by PySCF), and Psi4's DLPNO-CCSD(T) less its local MP2 in triple zeta, with its normal cut-offs, but for a tight one on pairs and looser ones on triples. The bases are jun-cc-pV(n+d)Z for H, B to F and Al to Cl, cc-pwCVnZ for the d block, and aug-cc-pwCVnZ less its highest diffuse shell for the heavier p block, with core potentials from Cu on. The d block's outer cores and the heavier p block's d shells are correlated, and other cores are frozen. On 14 small reactions of ours, the local approximation was 0.014 eV (0.6% of their mean size) from canonical CCSD(T) on average, and at most 0.04 eV (3%), and bound every complex a little too weakly.", "water": "With outer waters, a water molecule's chemical potential is the step from (H₂O)₁₂ to (H₂O)₁₃, by the means of about 16 searches of each. Without them, it's that of one molecule in the continuum, at 55.34 mol/L.", "properties": "Charges, spins and Wiberg's bond orders are of ωB97M-V's orbitals in SMD, in intrinsic atomic orbitals that are built on the free atoms' Hartree–Fock orbitals. The frontier levels are that calculation's too, where the lowest empty one is often a diffuse state, and the dipole is about the centre of mass.", "tests": "Of 464 species that were searched again with twice the starts, 13 came out over 14 kJ/mol lower with outer waters, which is 2.5 powers of ten in a constant, and 13 as much higher. The largest fall was 25 kJ/mol. Of 925 searches of outer waters on ions that had several, 1 ended over 25 kJ/mol above their middle one, or the lower of two. Such a stray is left out, but wouldn't be noticed in a complex with a ligand, which nearly always has only one. In 189 reactions with no outer waters, ωB97M-V/def2-QZVPPD was 2.9 kJ/mol from the main method on average (4.2% of their free energies' mean size). In 189 reactions with no outer waters, ωB97M-V by Psi4 was 0.9 kJ/mol from the main method on average (1.3% of their free energies' mean size).", "runs": "The runs below include those on rival forms, whose warnings needn't apply to the forms that are used."}, "doubts": ["Some of these results are doubtful; see the notes after them."], "results": [{"model": "with 12 outer waters", "equation": "[Ir(H₂O)₆]³⁺ + C₃H₃N₂⁻ ⇌ [Ir(C₃H₄N₂)(OH)(H₂O)₄]²⁺ + H₂O", "known_error": "Against 553 binding constants that were measured, or follow from measured constants, ωB97M-V's values with 12 outer waters were 2.5 powers of ten off on average (50% of their mean size), with a mean error of +1.8. The other methods' average misses were: PBE0-D3(BJ) 3.3, r²SCAN-D4 2.9, CCSD(T) 2.5 (on 131). Between like-charged cases that differ only in the ion or the ligand, the 2741 changes were off by 67% of their measured mean size, and 92% of the 1754 of a power of ten or more had the right sign. Within one oxidation state, the 2708 changes were off by 67% of their measured mean size, and 92% of the 1736 of a power of ten or more had the right sign. The check of ωB97M-V, whose marks were 2 powers of ten, 50% and 85%, was missed. For the 270 with a ligand that we class, like this one, as binding by one donor, the mean error was +0.3, with a standard deviation of 1.9. For the 51 with this case's charges, the mean error was +0.3, with a standard deviation of 2.1. Too few have this ion or this ligand to give an error for those.", "scatter": "Independent searches of one solute's outer waters scatter by about 6 kJ/mol, which here is a standard deviation of about 1.3 in the value.", "log₁₀ K of binding": {"ωB97M-V": 21.0, "PBE0-D3(BJ)": 21.6, "r²SCAN-D4": 21.4, "CCSD(T)": 22.6}, "agreement": "The 4 methods agree in sign, and span 1.6, or 8% of ωB97M-V's value. They share the structures and the model of the water, whose errors aren't in that spread."}, {"model": "with no outer waters", "equation": "[Ir(H₂O)₆]³⁺ + C₃H₃N₂⁻ ⇌ [Ir(C₃H₄N₂)(OH)(H₂O)₄]²⁺ + H₂O", "known_error": "Against 553 binding constants that were measured, or follow from measured constants, ωB97M-V's values with no outer waters were 9.3 powers of ten off on average (185% of their mean size), with a mean error of +9.3. The other methods' average misses were: PBE0-D3(BJ) 10.0, r²SCAN-D4 10.1, LC-ωPBE-D3(BJ) 10.4, CCSD(T) 9.1 (on 188). Between like-charged cases that differ only in the ion or the ligand, the 2741 changes were off by 121% of their measured mean size, and 93% of the 1754 of a power of ten or more had the right sign. Within one oxidation state, the 2708 changes were off by 120% of their measured mean size, and 93% of the 1736 of a power of ten or more had the right sign. The check of ωB97M-V, whose marks were 2 powers of ten, 50% and 85%, was missed. For the 270 with a ligand that we class, like this one, as binding by one donor, the mean error was +6.9, with a standard deviation of 5.1. For the 51 with this case's charges, the mean error was +10.5, with a standard deviation of 5.4. Too few have this ion or this ligand to give an error for those.", "log₁₀ K of binding": {"ωB97M-V": 33.8, "PBE0-D3(BJ)": 36.1, "r²SCAN-D4": 36.4, "LC-ωPBE-D3(BJ)": 36.1, "CCSD(T)": 35.3}, "agreement": "The 5 methods agree in sign, and span 2.6, or 8% of ωB97M-V's value. They share the structures and the model of the water, whose errors aren't in that spread.", "in_another_continuum": {"ωB97M-V in C-PCM": 43.2}}], "free_energy's_parts_kJ_per_mol": {"ωB97M-V energy in a vacuum": -1573.6, "ωB97M-V SMD solvation": 1371.1, "B3LYP-D4 nuclear motion, with spin and symmetry": 9.6, "total with no outer waters": -192.8, "ωB97M-V change to the model with outer waters": 72.8, "total with 12 outer waters": -120.1}, "species": [{"species": "[Ir(H₂O)₆]³⁺", "spin": "singlet", "spins_tried": ["singlet"], "coordination_number": 6, "shape": "octahedral", "bonds_to_the_centre": [{"donor": "H₂O", "B3LYP-D4_lengths_Å": [2.059, 2.059, 2.06, 2.06, 2.06, 2.06], "ωB97M-V_bond_orders": [0.39, 0.39, 0.39, 0.39, 0.39, 0.39]}], "ωB97M-V_charges_e": {"Ir": 1.42, "H₂O, on average": 0.26}, "most_positive_proton": {"on": "O", "ωB97M-V_charge_e": 0.458, "B3LYP-D4_bond_length_Å": 0.976}, "ωB97M-V_levels_eV": {"highest filled": -10.728, "lowest empty": 0.213}, "ωB97M-V_dipole_D": 6.64, "ωB97M-V_SMD_solvation_energy_kJ_per_mol": -2016.6, "CCSD_T1_diagnostic": 0.0139, "B3LYP-D4_zero_point_energy_kJ_per_mol": 412.2, "B3LYP-D4_symmetric_stretch_of_the_bonds_to_the_centre_cm⁻¹": 523, "symmetry_number": 24, "searched": {"relaxations by the learned potential": 264, "constitutions ranked by DFT": 4, "forms that DFT began to relax": 5}, "its_clusters_with_outer_waters": [{"hydrogen_bonds_given_to_the_outer_waters": 12, "hydrogen_bonds_taken_from_them": 3, "ωB97M-V_charge_on_them_e": 0.99, "B3LYP-D4_bonds_to_the_centre_Å": {"H₂O": [2.054, 2.056, 2.067, 2.069, 2.071, 2.079]}, "ωB97M-V_chemical_potential_less_that_with_no_outer_waters_kJ_per_mol": -102.0}, {"hydrogen_bonds_given_to_the_outer_waters": 12, "hydrogen_bonds_taken_from_them": 2, "ωB97M-V_charge_on_them_e": 0.99, "B3LYP-D4_bonds_to_the_centre_Å": {"H₂O": [2.05, 2.05, 2.054, 2.073, 2.081, 2.084]}, "ωB97M-V_chemical_potential_less_that_with_no_outer_waters_kJ_per_mol": -105.2}, {"hydrogen_bonds_given_to_the_outer_waters": 12, "hydrogen_bonds_taken_from_them": 3, "ωB97M-V_charge_on_them_e": 1.0, "B3LYP-D4_bonds_to_the_centre_Å": {"H₂O": [2.056, 2.058, 2.064, 2.066, 2.076, 2.078]}, "ωB97M-V_chemical_potential_less_that_with_no_outer_waters_kJ_per_mol": -105.7}]}, {"species": "C₃H₃N₂⁻", "spin": "singlet", "ωB97M-V_most_negative_donor's_charge_e": -0.42, "ωB97M-V_levels_eV": {"highest filled": -8.296, "lowest empty": 1.529}, "ωB97M-V_dipole_D": 5.04, "ωB97M-V_SMD_solvation_energy_kJ_per_mol": -266.8, "CCSD_T1_diagnostic": 0.0121, "B3LYP-D4_zero_point_energy_kJ_per_mol": 150.2, "symmetry_number": 2, "searched": {"relaxations by the learned potential": 132, "constitutions ranked by DFT": 1, "forms that DFT began to relax": 1}, "its_clusters_with_outer_waters": [{"hydrogen_bonds_given_to_the_outer_waters": 0, "hydrogen_bonds_taken_from_them": 4, "ωB97M-V_charge_on_them_e": -0.35, "ωB97M-V_chemical_potential_less_that_with_no_outer_waters_kJ_per_mol": -16.6}, {"hydrogen_bonds_given_to_the_outer_waters": 0, "hydrogen_bonds_taken_from_them": 4, "ωB97M-V_charge_on_them_e": -0.35, "ωB97M-V_chemical_potential_less_that_with_no_outer_waters_kJ_per_mol": -19.3}, {"hydrogen_bonds_given_to_the_outer_waters": 0, "hydrogen_bonds_taken_from_them": 4, "ωB97M-V_charge_on_them_e": -0.35, "ωB97M-V_chemical_potential_less_that_with_no_outer_waters_kJ_per_mol": -20.1}]}, {"species": "[Ir(C₃H₄N₂)(OH)(H₂O)₄]²⁺", "spin": "singlet", "spins_tried": ["singlet"], "coordination_number": 6, "shape": "octahedral", "opposite_each_other": ["H₂O and H₂O", "H₂O and OH", "H₂O and ring N of C₃H₄N₂"], "bonds_to_the_centre": [{"donor": "ring N of C₃H₄N₂", "B3LYP-D4_lengths_Å": [2.009], "ωB97M-V_bond_orders": [0.53]}, {"donor": "OH", "B3LYP-D4_lengths_Å": [2.005], "ωB97M-V_bond_orders": [0.57]}, {"donor": "H₂O", "B3LYP-D4_lengths_Å": [2.063, 2.068, 2.107, 2.132], "ωB97M-V_bond_orders": [0.38, 0.38, 0.3, 0.28]}], "ωB97M-V_charges_e": {"Ir": 1.32, "C₃H₄N₂": 0.31, "H₂O, on average": 0.23, "OH": -0.54}, "the_ligands'_movable_protons_are_on": {"ring N": 1}, "most_positive_proton": {"on": "O", "ωB97M-V_charge_e": 0.452, "B3LYP-D4_bond_length_Å": 0.975}, "ωB97M-V_levels_eV": {"highest filled": -9.364, "lowest empty": 0.353}, "ωB97M-V_dipole_D": 6.92, "ωB97M-V_SMD_solvation_energy_kJ_per_mol": -881.5, "CCSD_T1_diagnostic": 0.0154, "B3LYP-D4_zero_point_energy_kJ_per_mol": 501.5, "symmetry_number": 1, "searched": {"relaxations by the learned potential": 176, "constitutions ranked by DFT": 9, "forms that DFT began to relax": 10}, "B3LYP-D4_harmonic_wavenumbers_cm⁻¹": "37 72 86 96 122 136 147 149 164 173 193 204 207 210 235 252 291 297 423 447 463 500 580 611 618 626 651 664 684 699 775 791 797 828 860 889 922 933 964 983 1056 1080 1135 1214 1291 1407 1453 1524 1562 1586 1601 1605 1608 3267 3276 3285 3491 3674 3686 3706 3713 3748 3756 3775 3777 3784", "B3LYP-D4_atoms_Å": "Ir 0.000 0.000 0.000; C 0.913 0.764 3.948; C 2.230 0.562 3.549; C 2.161 0.271 2.176; N 0.880 0.297 1.781; N 0.136 0.595 2.861; H 0.475 1.012 4.913; H 3.123 0.618 4.167; H 2.952 0.048 1.465; O 1.843 -0.565 -0.911; O 0.339 1.956 -0.563; O -0.378 -1.962 0.532; O -1.703 0.597 0.872; O -0.923 -0.307 -1.869; H -0.330 2.548 -0.168; H -1.283 0.509 -2.260; H 1.759 -0.679 -1.874; H -2.451 0.312 0.326; H -1.207 -2.043 1.040; H -0.877 0.675 2.739; H -1.668 -0.934 -1.838; H 2.207 -1.404 -0.578; H -0.472 -2.564 -0.229; H 1.206 2.307 -0.288", "its_clusters_with_outer_waters": [{"hydrogen_bonds_given_to_the_outer_waters": 8, "hydrogen_bonds_taken_from_them": 4, "ωB97M-V_charge_on_them_e": 0.5, "B3LYP-D4_bonds_to_the_centre_Å": {"ring N of C₃H₄N₂": [2.011], "OH": [2.035], "H₂O": [2.068, 2.074, 2.102, 2.103]}, "ωB97M-V_chemical_potential_less_that_with_no_outer_waters_kJ_per_mol": -59.3}], "the_first_cluster's_B3LYP-D4_atoms_Å": "Ir 0.000 0.000 0.000; C 1.979 0.425 3.591; C 3.135 0.294 2.830; C 2.689 0.117 1.507; N 1.351 0.144 1.483; N 0.934 0.327 2.747; H 1.824 0.578 4.657; H 4.163 0.319 3.181; H 3.252 -0.022 0.588; O 1.535 -0.138 -1.431; O -0.036 2.058 -0.196; O 0.060 -2.065 0.182; O -1.445 0.111 1.429; O -1.447 -0.184 -1.515; H -0.962 2.448 -0.171; H -1.694 0.675 -1.998; H 1.520 0.644 -2.060; H -2.121 0.711 1.081; H -0.810 -2.421 0.503; H -0.076 0.387 2.907; H -2.320 -0.523 -1.167; H 1.468 -0.980 -1.940; H 0.296 -2.489 -0.686; H 0.497 2.539 0.504; O -2.465 3.089 -0.274; H -3.169 2.522 0.143; H -2.580 3.982 0.084; O -4.307 1.402 0.773; H -4.158 1.178 1.718; H -4.253 0.546 0.293; O -0.384 2.329 -4.720; H -0.350 3.032 -5.386; H -0.408 1.469 -5.218; O -2.366 -2.328 1.284; H -2.552 -2.782 2.119; H -2.099 -1.382 1.511; O -2.282 1.915 -2.777; H -1.632 2.227 -3.448; H -2.325 2.583 -2.061; O -0.424 -0.118 -5.873; H -0.701 -0.734 -5.152; H -1.097 -0.217 -6.563; O 1.380 3.415 1.587; H 0.992 3.339 2.474; H 2.270 3.037 1.680; O 1.395 2.187 -2.643; H 0.840 2.435 -1.876; H 0.798 2.267 -3.425; O 0.967 -2.672 -2.256; H 0.262 -2.557 -2.938; H 1.532 -3.405 -2.542; O -3.820 -1.022 -0.585; H -4.409 -1.489 -1.196; H -3.521 -1.685 0.082; O -1.083 -1.773 -3.762; H -1.876 -2.316 -3.894; H -1.274 -1.212 -2.974; O -3.449 0.720 3.398; H -3.875 -0.051 3.804; H -2.615 0.376 3.025"}], "notes_on_the_results": {"doubts": ["[Ir(C₃H₄N₂)(OH)(H₂O)₄]²⁺: In a cluster with outer waters: It has an imaginary wavenumber of 131i cm⁻¹, which was counted as real, so it may not be a minimum."]}, "run_times": ["a search by a learned potential (OrbMol-v2, with a cheap continuum), with single points by B3LYP-D4 in C-PCM water in PySCF, 3 runs (3 to 19 atoms): 18 to 113 s each on 8 vCPUs (AMD EPYC, Intel Xeon).", "relaxation of the likeliest forms by B3LYP-D4 in C-PCM water, in PySCF, 2 runs (19 to 24 atoms): 425 to 1,034 s each on 8 vCPUs (AMD EPYC).", "a search by a learned potential (OrbMol-v2, with a cheap continuum), with single points and forces by B3LYP-D4 in C-PCM water in PySCF, 2 runs (19 to 24 atoms): 163 to 593 s each on 8 vCPUs (AMD EPYC).", "relaxation of the likeliest forms by B3LYP-D4 in C-PCM water, in PySCF, 2 runs (3 to 8 atoms): 17 to 24 s each on 4 vCPUs (AMD EPYC).", "vibrations by B3LYP-D4 in C-PCM water, in PySCF, 2 runs (3 to 8 atoms): 5 to 60 s each on 4 vCPUs (AMD EPYC).", "def2-TZVPD single points in PySCF, in four functionals in SMD water, and in ωB97M-V also in C-PCM and a vacuum, 10 runs (3 to 24 atoms): 11 to 1,164 s each on 4 vCPUs (AMD EPYC, Intel Xeon).", "vibrations by B3LYP-D4 in C-PCM water, in PySCF, 2 runs (19 to 24 atoms): 270 to 493 s each on 16 vCPUs (AMD EPYC, Intel Xeon).", "a search of outer waters by a learned potential (OrbMol-v2, with a cheap continuum), 7 runs (44 to 60 atoms): 487 to 1,445 s each on 32 vCPUs (AMD EPYC, Intel Xeon).", "relaxation with outer waters by B3LYP-D4 in C-PCM water, in PySCF, 7 runs (44 to 60 atoms): 412 to 1,310 s each on 16 vCPUs (AMD EPYC).", "vibrations with outer waters by B3LYP-D4 in C-PCM water, in PySCF, 12 runs (44 to 60 atoms): 1,230 to 2,839 s each on 32 vCPUs (AMD EPYC, Intel Xeon).", "def2-TZVPD single points in PySCF, in three functionals in SMD water, 6 runs (44 to 55 atoms): 518 to 1,397 s each on 16 vCPUs (AMD EPYC).", "def2-TZVPD single points in PySCF, in three functionals in SMD water (60 atoms): 1,191 s on 32 vCPUs (AMD EPYC)."]}